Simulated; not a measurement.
{"material": "amorphous Sc₀.₆Zr₀.₄O₁.₇ on 4H-SiC", "family": "amorphous insulators on GaN and silicon carbide", "design": {"channel": "4H-SiC", "host": "Sc", "guest": "Zr", "share": 0.4, "nitrogen": 0}, "what": "one cell of amorphous Sc₀.₆Zr₀.₄O₁.₇", "formula": "Sc24Zr16O68", "method": "Quenched from the melt with the learned potential PET-MAD, which also gave the vibrations, and relaxed with its cell in r²SCAN (our DFT code). The gap with vibrations is from one snapshot, so its difference from the gap at rest is noisy. A gap is at Γ. It passes over one filled level for every 20 anions, and up to as many empty ones that are spread over fewer than ten atoms. The optical permittivity is from r²SCAN in VASP.", "check_against_measurements": {"summary": "Barriers for holes were compared with 18 photoemission values from three groups, mostly of simple oxides on GaN. A change of insulator within one group's values was 0.63 eV off, against 1.03 eV for predicting no change, but among the metal oxides alone it was hardly better than predicting no change. Barriers for electrons failed the same check (1.6 eV off, no better than no change), and oxynitrides, the interface's own dipole and the other properties are unchecked.", "properties": {"barrier for holes": {"bar": "missed, with an error in a change of 0.63 eV, where 0.5 was allowed and predicting no change gives 1.03", "least_change_taken_as_resolved": "0.65 eV"}}, "failed": {"barrier for electrons": "an error in a change of 1.63 eV, against a bar of 0.50 and 1.60 for predicting no change"}}, "known_limit": "Against 12 measured cases on GaN and SiC, ten of this method's conduction edges were within about 0.8 eV, as often high as low. MgO's was about 3 eV too low, and that of an oxide of Al and Ti 1.5 eV too high. So a change in the barrier for electrons between insulators was no better than predicting none.", "caveats": ["By our own rule, a cell is partly crystallised if its cations' strongest Bragg peak is over half a perfect crystal's. Glassy ones have 0.15 to 0.4 of it, and some lie between.", "The hybrid's gaps of these glasses can miss those of real films by about 2 eV either way. Silica's is 9.9 eV against a measured 8.9 (Afanas'ev and Stesmans, 2000), and MgO's barriers on GaN are 2.3 eV for holes and 0.1 for electrons, against a measured 1.2 and 2.8 (Supardan and colleagues, 2019)."], "quench_ps": 14.4, "partly_crystallised": false, "density_g_cm3": 4.382, "optical_permittivity_zz": 4.361, "gap_ev": {"r2scan": 4.428, "hse06": 5.6, "dielectric_dependent_pbe0": 6.162, "dielectric_dependent_pbe0_with_vibrations": 5.721}, "cations": {"Sc": {"anions_around": 5.958, "median_bond_angstrom": 2.103}, "Zr": {"anions_around": 6.438, "median_bond_angstrom": 2.137}}, "largest_force_left_ev_angstrom": 0.044, "structure_from_learned_potential": {"lattice_angstrom": [[11.119, 0.0, 0.0], [0.0, 11.119, 0.0], [0.0, 0.0, 11.119]], "sites_fractional": [["Zr", 0.7224, 0.3064, 0.2332], ["Sc", 0.0493, 0.5717, 0.4401], ["Zr", 0.9197, 0.8272, 0.4338], ["O", 0.8501, 0.6293, 0.0567], ["Sc", 0.4275, 0.7275, 0.718], ["O", 0.3911, 0.4391, 0.6161], ["Sc", 0.7857, 0.1214, 0.9831], ["Zr", 0.5729, 0.9226, 0.9692], ["O", 0.9833, 0.9205, 0.585], ["O", 0.2338, 0.9421, 0.977], ["O", 0.1996, 0.1388, 0.4571], ["Zr", 0.7829, 0.4584, 0.4776], ["O", 0.8695, 0.3901, 0.154], ["O", 0.4093, 0.3026, 0.0605], ["O", 0.3557, 0.1781, 0.869], ["O", 0.6358, 0.0784, 0.8907], ["Zr", 0.2328, 0.5239, 0.6725], ["O", 0.4108, 0.5889, 0.0483], ["Sc", 0.3219, 0.009, 0.8211], ["Zr", 0.104, 0.7358, 0.2032], ["Sc", 0.3383, 0.9435, 0.1349], ["Sc", 0.6259, 0.1984, 0.4997], ["O", 0.9188, 0.7919, 0.2317], ["O", 0.8118, 0.3645, 0.7136], ["Zr", 0.4852, 0.6894, 0.2361], ["O", 0.778, 0.823, 0.563], ["O", 0.9945, 0.4464, 0.8459], ["Sc", 0.2832, 0.7611, 0.4373], ["Sc", 0.147, 0.0796, 0.2874], ["O", 0.3281, 0.3226, 0.309], ["O", 0.8911, 0.2695, 0.9619], ["O", 0.9942, 0.8626, 0.9389], ["O", 0.0931, 0.7521, 0.4094], ["O", 0.1184, 0.1962, 0.866], ["O", 0.3447, 0.066, 0.2815], ["Zr", 0.4364, 0.3968, 0.4414], ["O", 0.6862, 0.4537, 0.9176], ["Sc", 0.9669, 0.2664, 0.7872], ["O", 0.1528, 0.1594, 0.1035], ["Sc", 0.8643, 0.4542, 0.98], ["Zr", 0.6422, 0.4315, 0.7284], ["O", 0.7468, 0.9312, 0.0548], ["O", 0.6533, 0.7386, 0.3186], ["O", 0.7193, 0.478, 0.3142], ["O", 0.076, 0.5623, 0.2594], ["Zr", 0.0716, 0.0443, 0.95], ["Sc", 0.7034, 0.7279, 0.7039], ["O", 0.7592, 0.8794, 0.7981], ["O", 0.1498, 0.6905, 0.0311], ["O", 0.181, 0.3355, 0.6515], ["O", 0.2838, 0.4193, 0.8407], ["Sc", 0.1319, 0.0297, 0.6039], ["O", 0.4397, 0.5371, 0.3327], ["O", 0.6249, 0.6027, 0.1432], ["O", 0.5306, 0.2987, 0.7758], ["O", 0.5589, 0.2713, 0.3285], ["O", 0.4461, 0.8199, 0.3732], ["O", 0.3107, 0.092, 0.6599], ["O", 0.9459, 0.0638, 0.0767], ["O", 0.6424, 0.7477, 0.9359], ["O", 0.0725, 0.5993, 0.632], ["Sc", 0.9233, 0.5305, 0.7067], ["O", 0.6532, 0.2342, 0.0798], ["O", 0.9934, 0.9945, 0.3488], ["Sc", 0.4329, 0.2143, 0.2088], ["Sc", 0.1061, 0.2999, 0.4887], ["Sc", 0.8916, 0.13, 0.4286], ["O", 0.4374, 0.2245, 0.5346], ["O", 0.4453, 0.8783, 0.8315], ["O", 0.3214, 0.6675, 0.584], ["O", 0.8541, 0.662, 0.8101], ["O", 0.7567, 0.0954, 0.5773], ["O", 0.1936, 0.427, 0.0863], ["Sc", 0.979, 0.2425, 0.1494], ["Zr", 0.8452, 0.9871, 0.6843], ["Sc", 0.7855, 0.6331, 0.2369], ["Zr", 0.3688, 0.0569, 0.4706], ["O", 0.5502, 0.0318, 0.4571], ["O", 0.6137, 0.3873, 0.5421], ["O", 0.4729, 0.8274, 0.1078], ["O", 0.176, 0.907, 0.2134], ["O", 0.4624, 0.0552, 0.0533], ["O", 0.778, 0.2749, 0.4198], ["O", 0.7763, 0.9468, 0.3718], ["O", 0.2035, 0.4673, 0.4472], ["O", 0.8728, 0.6356, 0.4146], ["Sc", 0.8539, 0.9664, 0.2072], ["Sc", 0.2423, 0.2844, 0.985], ["Sc", 0.1543, 0.7954, 0.8837], ["Zr", 0.5739, 0.5867, 0.9745], ["O", 0.9983, 0.1671, 0.5885], ["O", 0.2815, 0.6824, 0.2583], ["O", 0.5546, 0.792, 0.6102], ["O", 0.0325, 0.2324, 0.3241], ["O", 0.9587, 0.4255, 0.5131], ["O", 0.2629, 0.6616, 0.8115], ["Sc", 0.5222, 0.2136, 0.9471], ["Sc", 0.2572, 0.551, 0.9702], ["O", 0.5499, 0.5985, 0.7743], ["O", 0.7474, 0.5674, 0.6238], ["Sc", 0.247, 0.4879, 0.2573], ["Zr", 0.8355, 0.7757, 0.9506], ["Zr", 0.3512, 0.2733, 0.7062], ["Zr", 0.6203, 0.8609, 0.4503], ["O", 0.8248, 0.1542, 0.2332], ["O", 0.2599, 0.9195, 0.5156], ["O", 0.1516, 0.9512, 0.7731], ["O", 0.9094, 0.0824, 0.8284]]}, "structure_after_r2scan": {"lattice_angstrom": [[11.23, 0.041, 0.027], [0.041, 11.171, -0.113], [0.027, -0.113, 10.956]], "sites_fractional": [["Zr", 0.7176, 0.3093, 0.2306], ["Sc", 0.0455, 0.5778, 0.442], ["Zr", 0.9165, 0.8316, 0.4347], ["O", 0.8532, 0.6289, 0.06], ["Sc", 0.4292, 0.7213, 0.7162], ["O", 0.3977, 0.4435, 0.616], ["Sc", 0.7834, 0.1237, 0.997], ["Zr", 0.5793, 0.9189, 0.962], ["O", 0.9722, 0.9419, 0.5824], ["O", 0.2338, 0.9407, 0.9744], ["O", 0.1967, 0.1384, 0.4539], ["Zr", 0.7872, 0.4499, 0.4816], ["O", 0.8691, 0.3932, 0.1618], ["O", 0.4042, 0.2985, 0.0612], ["O", 0.354, 0.1782, 0.8669], ["O", 0.6421, 0.0789, 0.8914], ["Zr", 0.2342, 0.5248, 0.6642], ["O", 0.4138, 0.5891, 0.0495], ["Sc", 0.3249, 0.0074, 0.8205], ["Zr", 0.102, 0.7368, 0.2025], ["Sc", 0.3417, 0.9395, 0.1312], ["Sc", 0.6254, 0.1932, 0.4976], ["O", 0.9192, 0.7941, 0.2318], ["O", 0.8136, 0.3616, 0.7049], ["Zr", 0.4846, 0.6874, 0.2343], ["O", 0.7775, 0.825, 0.5696], ["O", 0.9903, 0.442, 0.8475], ["Sc", 0.2803, 0.764, 0.4351], ["Sc", 0.1435, 0.0768, 0.2828], ["O", 0.3257, 0.3262, 0.3168], ["O", 0.892, 0.2666, 0.9663], ["O", 0.994, 0.8606, 0.9321], ["O", 0.0892, 0.757, 0.4125], ["O", 0.1164, 0.1942, 0.8602], ["O", 0.3434, 0.0661, 0.2778], ["Zr", 0.4464, 0.3985, 0.4418], ["O", 0.6956, 0.456, 0.9147], ["Sc", 0.9633, 0.262, 0.7855], ["O", 0.1513, 0.1638, 0.1024], ["Sc", 0.8664, 0.4524, 0.9859], ["Zr", 0.6451, 0.4278, 0.7297], ["O", 0.7487, 0.932, 0.0564], ["O", 0.6528, 0.7383, 0.316], ["O", 0.7149, 0.4771, 0.3229], ["O", 0.0786, 0.5659, 0.2601], ["Zr", 0.0717, 0.0431, 0.9455], ["Sc", 0.7023, 0.7228, 0.7056], ["O", 0.7427, 0.8773, 0.8079], ["O", 0.1496, 0.6922, 0.0274], ["O", 0.1908, 0.3374, 0.644], ["O", 0.2827, 0.4186, 0.8394], ["Sc", 0.1313, 0.0353, 0.6068], ["O", 0.4389, 0.5371, 0.3322], ["O", 0.6262, 0.5918, 0.1464], ["O", 0.5307, 0.3002, 0.7787], ["O", 0.5576, 0.2691, 0.326], ["O", 0.4449, 0.8196, 0.3739], ["O", 0.3104, 0.0935, 0.6582], ["O", 0.9538, 0.0575, 0.0799], ["O", 0.6472, 0.7411, 0.9446], ["O", 0.0721, 0.6011, 0.6381], ["Sc", 0.9248, 0.5298, 0.7091], ["O", 0.6475, 0.2471, 0.0731], ["O", 0.9888, 0.9988, 0.348], ["Sc", 0.4252, 0.2159, 0.211], ["Sc", 0.1122, 0.3052, 0.4826], ["Sc", 0.8999, 0.1317, 0.4484], ["O", 0.4377, 0.225, 0.5325], ["O", 0.4499, 0.8767, 0.8257], ["O", 0.3206, 0.6699, 0.5801], ["O", 0.8572, 0.6683, 0.8074], ["O", 0.7561, 0.1016, 0.5869], ["O", 0.1987, 0.4322, 0.0872], ["Sc", 0.9757, 0.2415, 0.1497], ["Zr", 0.8298, 0.9835, 0.693], ["Sc", 0.7841, 0.6287, 0.2415], ["Zr", 0.3659, 0.0568, 0.4702], ["O", 0.5473, 0.0286, 0.4622], ["O", 0.6172, 0.3802, 0.5424], ["O", 0.477, 0.825, 0.1065], ["O", 0.1789, 0.9047, 0.2138], ["O", 0.4617, 0.0488, 0.0427], ["O", 0.779, 0.2656, 0.4148], ["O", 0.7733, 0.9467, 0.3747], ["O", 0.2003, 0.4782, 0.4521], ["O", 0.8719, 0.6379, 0.4165], ["Sc", 0.8528, 0.9686, 0.2095], ["Sc", 0.2393, 0.2859, 0.9831], ["Sc", 0.154, 0.7938, 0.8777], ["Zr", 0.5764, 0.5833, 0.9754], ["O", 0.0049, 0.1825, 0.5931], ["O", 0.281, 0.6829, 0.2568], ["O", 0.5569, 0.7812, 0.6068], ["O", 0.0259, 0.2296, 0.3262], ["O", 0.9628, 0.4267, 0.5108], ["O", 0.2684, 0.6607, 0.8096], ["Sc", 0.52, 0.2088, 0.9448], ["Sc", 0.2611, 0.5531, 0.9694], ["O", 0.5536, 0.5962, 0.7749], ["O", 0.7489, 0.5632, 0.6256], ["Sc", 0.2499, 0.4923, 0.2608], ["Zr", 0.8372, 0.7749, 0.9558], ["Zr", 0.3531, 0.276, 0.7058], ["Zr", 0.6182, 0.8587, 0.4509], ["O", 0.8128, 0.1553, 0.2054], ["O", 0.2556, 0.9232, 0.5132], ["O", 0.1558, 0.9482, 0.7688], ["O", 0.9101, 0.0786, 0.8284]]}, "run_times": ["r²SCAN and HSE06 on the channel's crystal in our DFT code (8 atoms): 8 s on 16 vCPUs (Intel Xeon).", "melt, quench and vibrations of the glass with PET-MAD, 6 runs (108 atoms): 1,836 to 2,384 s each on 4 vCPUs (AMD EPYC).", "r²SCAN relaxation of the glass in our DFT code, 6 runs (108 atoms): 117 to 609 s each on 16 vCPUs (AMD EPYC, Intel Xeon).", "levels of the glass in our DFT code, once with HSE06 and twice with dielectric-dependent PBE0, 6 runs (108 atoms): 247 to 283 s each on 16 vCPUs (AMD EPYC).", "melt and quench of the insulator on the channel with PET-MAD, 10 runs (280 atoms): 888 to 2,321 s each on 16 vCPUs (AMD EPYC, Intel Xeon).", "r²SCAN relaxation of the stack in our DFT code, 10 runs (376 atoms): 186 to 505 s each on 16 vCPUs (AMD EPYC, Intel Xeon)."]}